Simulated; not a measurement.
{"formula": "GeS2", "space_group": "P4_2/nmc", "property": "lattice thermal conductivity", "of": {"temperature_K": 300}, "method": {"name": "the phonons' Boltzmann equation with three-phonon, four-phonon and isotope scattering, and wave-like tunnelling between branches, on forces from r²SCAN+rVV10", "program": "The DFT code, phono3py 4.13 and FourPhonon 1.3, with our own scripts for the force constants", "known_error": "In our test of r²SCAN+rVV10 near 300 K on 14 crystals of layers or chains, and none of molecules, it was typically a factor of 1.4 from the measured value, and mostly too high."}, "notes": ["The conductivity is a mean over directions, for the perfect lattice as it is at 0 K, whether or not that survives to this temperature.", "The force constants were fitted to the forces in 108 randomly displaced supercells, with Born charges found by perturbation theory with r²SCAN.", "Across weak bonds the value is the least sure: in three layered crystals, other random supercells moved it by 11 to 24%, and the ratio of the best direction to the worst by up to 37%.", "The strongest bonds set the cubic forces' share, which says little of a loosely held atom.", "The carriers' medians are weighted by the heat that each mode carries, and that of the free path needn't be the product of the other two. These medians follow whichever modes still carry the heat, so more scattering can raise them.", "The carriers' speed along a direction is only its part that way, and the figures that name no direction are of the mean.", "Branches are counted from the lowest at each wavevector.", "The phonons' mesh has 1,805 wavevectors, and a listed mode's share of the heat is that of all its equivalent wavevectors together. The modes nearest Γ also stand for the longer waves that the mesh misses, so their shares, and those of the lowest frequencies, depend on the mesh.", "Tunnelling between branches is in the conductivity, and is left out of the shares of the heat and of the medians.", "The grains' walls are taken to scatter every phonon. The values by axis within one grain have the bulk crystal's tunnelling.", "Wavevectors q are in the reciprocal axes of the conventional cell.", "The remaining notes are on the crystal's structure and ground state.", "A real form can lie above another if it is made at high pressure or temperature. DFT can also misrank two forms, as r²SCAN puts rutile above anatase, and hcp Co above bcc.", "The gap in r²SCAN+rVV10 is typically 20 to 30% too narrow, by our tests."], "caution": "Some of these results are doubtful; see the notes after them.", "structure": {"origin_choice": 2, "cell": {"a": 3.476, "c": 11.006}, "sites": [["Ge", "2a", 0.75, 0.25, 0.75], ["S", "4d", 0.25, 0.25, 0.1221]], "relaxed_in": "r²SCAN+rVV10", "starting_structure": "a calculated one from the Materials Project"}, "values": {"conductivity_W_per_m_K": 25, "conductivity_by_axis_W_per_m_K": {"a": 37, "b": 37, "c": 1.3}, "isotopically_pure_conductivity_W_per_m_K": 27, "conductivity_in_100_nm_grains_W_per_m_K": 16, "conductivity_by_axis_within_one_100_nm_grain_W_per_m_K": {"a": 24, "b": 24, "c": 0.71}, "frequency_below_which_heat_is_carried_in_100_nm_grains_cm-1": {"50%": 92, "90%": 160}, "percent_of_heat_by_the_lowest_three_branches_in_100_nm_grains": 49, "lattice_thermal_diffusivity_mm2_per_s": 15, "isochoric_heat_capacity_MJ_per_m3_K": 1.64, "heat_carriers": {"median_free_path_nm": 54, "median_speed_km_per_s": 3.7, "median_lifetime_ps": 13, "percent_of_heat_capacity_that_carries_half_the_heat": 7.0}, "heat_carriers_along_the_best_direction": {"median_speed_km_per_s": 3.5, "median_lifetime_ps": 13, "percent_of_heat_capacity_that_carries_half_the_heat": 3.3}, "heat_carriers_along_the_worst_direction": {"median_speed_km_per_s": 1.5, "median_lifetime_ps": 34, "percent_of_heat_capacity_that_carries_half_the_heat": 0.17}, "frequency_below_which_heat_is_carried_cm-1": {"50%": 78, "90%": 148}, "percent_of_heat_by_frequency_cm-1": {"0 to 40": 13, "40 to 60": 17, "60 to 80": 21, "80 to 100": 16, "100 to 120": 11, "120 to 140": 10, "140 to 160": 5, "160 to 180": 3, "over 180": 4}, "percent_of_heat_by_branch": {"1": 17, "2": 19, "3": 20, "4": 16, "5": 10, "6": 8, "7 to 18": 9}, "modes_that_carry_the_most_heat": [{"branch": 3, "at": "q = (1/19, 0, 1/5)", "equivalent_wavevectors": 8, "frequency_cm-1": 36, "speed_km_per_s": 6.1, "lifetime_ps": 45, "percent_of_heat": 1.6}, {"branch": 2, "at": "q = (2/19, 1/19, 1/5)", "equivalent_wavevectors": 16, "frequency_cm-1": 38, "speed_km_per_s": 5.7, "lifetime_ps": 31, "percent_of_heat": 1.4}, {"branch": 2, "at": "q = (2/19, 1/19, 0)", "equivalent_wavevectors": 8, "frequency_cm-1": 36, "speed_km_per_s": 6.1, "lifetime_ps": 45, "percent_of_heat": 1.2}, {"branch": 3, "at": "q = (1/19, 1/19, 1/5)", "equivalent_wavevectors": 8, "frequency_cm-1": 37, "speed_km_per_s": 4.4, "lifetime_ps": 60, "percent_of_heat": 0.9}, {"branch": 2, "at": "q = (3/19, 1/19, 1/5)", "equivalent_wavevectors": 16, "frequency_cm-1": 40, "speed_km_per_s": 4.6, "lifetime_ps": 29, "percent_of_heat": 0.9}, {"branch": 1, "at": "q = (4/19, 1/19, 1/5)", "equivalent_wavevectors": 16, "frequency_cm-1": 43, "speed_km_per_s": 4.9, "lifetime_ps": 24, "percent_of_heat": 0.8}, {"branch": 5, "at": "q = (2/19, 1/19, 1/5)", "equivalent_wavevectors": 16, "frequency_cm-1": 67, "speed_km_per_s": 5.9, "lifetime_ps": 16, "percent_of_heat": 0.7}, {"branch": 1, "at": "q = (4/19, 1/19, 2/5)", "equivalent_wavevectors": 16, "frequency_cm-1": 44, "speed_km_per_s": 4.6, "lifetime_ps": 24, "percent_of_heat": 0.7}], "heat_capacity_weighted_anharmonic_linewidth_percent_of_frequency": 0.76, "cubic_forces_at_classical_thermal_displacements_percent_of_harmonic": 16, "four_phonon_percent_of_heat_carrying_phonons_scattering": 9, "tunnelling_percent_of_conductivity": 1}, "ground_state": {"method": "r²SCAN+rVV10", "program": "dft", "energy_above_hull_meV_per_atom": 26, "magnetic_order": "none"}, "notes_on_the_results": {"notes": ["The conductivity would be 14% higher without four-phonon scattering, and 14% lower in the relaxation-time approximation.", "Our own correction for the longest sound waves, which phono3py's mesh samples poorly, gives 2% of the conductivity.", "By the fitted force constants, the lowest optical mode at Γ is 41 cm⁻¹, moving the atoms mostly perpendicular to c, with 57% of its kinetic energy on Ge and 43% on S; and the lowest mode of the waves that double the cell, at Z, is 20 cm⁻¹, moving the atoms mostly perpendicular to c, with 55% of its kinetic energy on Ge and 45% on S. Under 40 cm⁻¹ the fit can be off by tens of cm⁻¹, and can hide a weak instability.", "A separate calculation of its harmonic spectrum, by frozen waves, found no imaginary mode at its own wavevectors.", "The remaining notes are on the crystal's structure and ground state.", "The crystal lies 26 meV per atom above another structure of this formula, a measured one (COD 1528803) in space group I-42d, whose strongest bonds, judged by their lengths, form a three-dimensional network."]}, "run_times": {"this_property": ["Drawing of randomly displaced supercells: 1 s on 4 vCPUs (AMD EPYC).", "r²SCAN+rVV10 single point, 88 runs: from 6 s (30 atoms, 10 k-points) to 17 s (30 atoms, 42 k-points) on 16 vCPUs, summing to 13 min.", "r²SCAN+rVV10 single point, 24 runs (18 atoms): from 9 s (20 k-points) to 13 s (24 k-points) on 4 vCPUs (AMD EPYC), summing to 4.4 min.", "r²SCAN DFPT permittivity and Born charges with their ground state (6 atoms, 128 k-points, 432-point k-mesh for the density and further k-points of its own for the field's response): 62 s on 4 vCPUs (AMD EPYC).", "phono3py and FourPhonon, phonon Boltzmann transport with three-phonon scattering and randomly sampled four-phonon processes, after a fit of force constants to given forces (6 atoms, 1,805 three-phonon q-points): 4.7 min on 16 vCPUs (Intel Xeon).", "Together these used 4.9 vCPU-hours."]}}